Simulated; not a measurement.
{"film": "amorphous In–Zn oxide (In:Zn = 1:3)", "defect": "one H in an oxygen vacancy", "method": "Plane-wave PAW DFT in VASP 6.6.1, with the potentials In_d, Ga_d_GW, Zn, O and H, at 450 eV, in a periodic amorphous cell of about 72 metal atoms, made self-consistent at the one k-point (¼, ¼, ¼). Each run begins with a rough one in PBEsol, which in a charged cell gives a BRMIX warning, as it starts from neutral atoms. Every run is a single point at a structure that r²SCAN relaxed in our DFT code, in a cell that a learned potential had quenched. A defect's structure is a minimum from a search about one site. It needn't be the lowest there, nor its charge the stable one. The cell has one defect for about 100 O, and a uniform background cancels any charge. Its O are matched to the perfect film's by the least movement, which also names any vacant site, and a distance from the defect is from the nearest of that site and its H. r²SCAN and LAK are meta-GGAs, and HSE06 is a screened hybrid. A shift is a core electron's binding energy, as XPS sees it, less its element's mean in the perfect cell. An initial-state shift has no hole, and is that of the depth of r²SCAN's 1s level, for the metals too. A shift with the hole comes from the cost in total energy of taking an electron from one atom's O 1s, In 3d, Ga 2p or Zn 2p shell and out of the cell, while the valence electrons relax, without spin, and the atoms and the other core electrons are held. That cost less the 1s level's depth is set against its mean over eight O, or two atoms of that metal, drawn at random from the perfect cell, and the difference is added to the initial-state shift. A defect's cell is aligned with the perfect one on the levels of the half of the atoms that lie furthest from the defect. The atoms described are any hydroxyl's O, the nearest metal to any H on metal and, where electrons are trapped, the nearby metal or pair of metals whose spheres gain most s electrons in r²SCAN. Beside an H, those must also match the metals that hold the electrons in our DFT code. If that leaves no O or no metal, the most changed one is added, which is that within 4 Å whose 1s level the defect moves most, up or down. In, Ga and Zn count as bonded to O within 2.65, 2.35 and 2.5 Å, and to H within 2.45, 2.2 and 2.25, and H to O within 1.3.", "film's_making": "The film is modelled by 7 cubic, periodic and stoichiometric cells of 153 atoms, with no surface and no hydrogen of their own. A learned potential cooled each from a melt, at 30 K/ps from 1,900 to 700 K, at no pressure. Most compositions were cooled more slowly, but those like this one then tend to crystallise. 3 more of this film's cells were dropped for beginning to crystallise. r²SCAN relaxed the cells to zero pressure, though a cube keeps a shear stress of about 1 GPa, and aged them: it put a vacancy (neutral, and +2) or a proton at each O, or a hydride beside each metal atom, relaxed, undid that and relaxed again, and kept any form that was over 0.04 eV lower with no O–O or metal–metal bond. A wider search can still find lower ones. A sputtered or ALD film isn't made so, and its structure may differ.", "known_errors": "An initial-state shift can have the wrong sign beside a defect: in our first 450 or so defects, r²SCAN's hole added 0.4 to 1.0 eV at a hydroxyl, and took 0.3 to 1.0 eV from a metal with trapped electrons, 0.2 ± 0.1 from a hydride's metal and 0.1 ± 0.2 from an O beside a vacancy. Beside a charged defect that was alone, with no free carriers, the shifts would be roughly 0.2 eV higher for each positive charge and lower for each negative one, which can be 100% of them, and that isn't added. The few drawn atoms leave the zero of the shifts with a hole unsure by about 0.04 eV, or 8% of a shift of 0.5 eV. In five defects' cells, a cutoff of 600 eV or four k-points moved r²SCAN's shifts by at most 0.01 eV, or 2% of their mean size. Between gases, such shifts were within about 5% of those of PySCF with all electrons, though each metal had only two or three gases. No larger cell was tried, and no second code has repeated a film.", "lab_check": "Against hydroxyls' measured O 1s shifts in eight crystalline hydroxides and oxyhydroxides, r²SCAN's were 14% (0.16 eV) off on average, mostly too small, which passes our bar of 25%. LAK's and HSE06's were 12% off. In amorphous InGaZnO₄, ZnGa₂O₄ and ZnAl₂O₄, seven separations of O 1s from a metal's line, less the same in that metal's own oxide, were 92% (0.23 eV) off in r²SCAN, which misses that bar, though the sources themselves scatter by 0.1 to 0.3 eV. The shifts of metal–metal bonds in GaSe and InSe had the right sign and were 33% too small, but are too few for a test. No shift at a vacancy or a hydride was checked.", "series": "XPS shifts: single H atoms in oxygen vacancies in amorphous In–Zn oxide (In:Zn = 1:3)", "cell": {"name": "cell 4, site 100, from a later search", "atoms_with_no_defect": "In18 Zn54 O81", "side_Å": 12.36, "film's_density_g/cm³": 6.03}, "charge": "−1", "hydrogen_is": "H on metal", "metals_about_the_vacant_site_in_the_perfect_film": "InZn3", "atoms_within_4_Å_of_the_defect_or_described_below,_by_their_numbers_in_this_cell,_xyz_in_Å": "the vacant site: -1.05 0.44 -0.65; H 152: 0.00 0.00 0.00; Zn 63: -0.80 -1.55 0.05; Zn 18: 0.51 1.73 -0.05; Zn 49: -2.57 1.35 -1.34; In 10: -0.48 0.67 -2.76; O 144: -0.28 1.85 1.88; O 132: -1.21 -1.40 2.07; O 96: 0.43 -1.21 -2.50; O 89: 0.84 -2.70 0.34; Zn 39: 1.72 -2.01 -1.25; Zn 52: -0.92 0.32 2.87; O 120: 1.12 2.13 -1.99; O 134: 2.47 1.74 0.58; Zn 36: -2.21 2.41 1.42; Zn 26: 0.68 -2.11 2.30; O 84: -3.51 2.41 -0.06; O 91: -3.99 0.01 -1.87; Zn 37: 1.71 1.27 2.43; O 131: -1.85 -2.65 -1.16; O 116: 3.17 -0.67 -1.03; O 138: 1.65 -0.58 2.99; Zn 68: 2.71 0.91 -2.04; O 108: -2.77 2.66 -3.07; O 123: 0.07 3.87 0.18; Zn 64: -3.17 0.64 -3.72; O 113: -3.15 0.95 2.41; O 110: -1.73 -0.64 -4.25; In 17: -3.92 -2.06 -1.23; O 76: -3.96 -1.64 0.80", "about_this_form": ["A wider search in r²SCAN has since found a lower form at this site and charge.", "In r²SCAN this form's highest filled level lies over the conduction edge or within 0.3 eV of it, so in a larger cell the band may take its electrons.", "Its H is bonded as at charge +1, and metals nearby trap the two further electrons. Except in Ga-rich films with no In, such forms nearly always lie over their site's form at +1 in HSE06, even with the Fermi level at the conduction edge."], "atoms": [{"line": "O 1s of atom 76", "is": "the most changed O within 4 Å", "neighbours_(and_how_many_O_each_metal_has)": "In at 2.06 Å (6 O), In at 2.07 Å (6 O), In at 2.08 Å (6 O)", "from_the_defect_Å": 3.86, "in_the_perfect_film": "Zn at 2.07 Å (4 O), In at 2.14 Å (6 O), In at 2.18 Å (6 O), In at 2.18 Å (6 O)", "moved_from_there_Å": 0.31, "initial-state_shift_in_r²SCAN_eV": -0.62, "of_which_the_change_from_the_perfect_film_eV": -0.64, "shift_with_the_hole_eV": {"r²SCAN": -0.52, "LAK": -0.5, "HSE06": -0.51}}, {"line": "Zn 2p of atom 63", "is": "the nearest metal to an H on metal", "neighbours": "O at 1.94, 2.02 and 2.06 Å; H at 1.74 Å; nearest metal Zn at 2.75 Å", "from_the_defect_Å": 1.74, "in_the_perfect_film": "O at 1.94, 1.98, 1.99 and 2.08 Å; nearest metal Zn at 2.69 Å", "moved_from_there_Å": 0.78, "initial-state_shift_in_r²SCAN_eV": 0.41, "of_which_the_change_from_the_perfect_film_eV": 0.57, "shift_with_the_hole_eV": {"r²SCAN": 0.1, "LAK": 0.08, "HSE06": 0.1}}, {"line": "In 3d of atom 10", "is": "a metal with a share of the trapped electrons", "neighbours": "O at 2.11, 2.31, 2.34 and 2.34 Å; nearest metal Zn at 2.61 Å", "from_the_defect_Å": 2.2, "in_the_perfect_film": "O at 2.19, 2.19, 2.20, 2.22, 2.29 and 2.30 Å; nearest metal Zn at 2.85 Å", "moved_from_there_Å": 0.16, "s_electrons_gained_in_r²SCAN": 0.17, "initial-state_shift_in_r²SCAN_eV": 0.34, "of_which_the_change_from_the_perfect_film_eV": 0.01, "shift_with_the_hole_eV": {"r²SCAN": -0.29, "LAK": -0.28, "HSE06": -0.35}}, {"line": "Zn 2p of atom 49", "is": "a metal with a share of the trapped electrons", "neighbours": "O at 1.91, 2.03 and 2.17 Å; nearest metal Zn at 2.55 Å", "from_the_defect_Å": 1.9, "in_the_perfect_film": "O at 1.97, 1.98, 1.99 and 2.07 Å; nearest metal Zn at 2.85 Å", "moved_from_there_Å": 1.62, "s_electrons_gained_in_r²SCAN": 0.11, "initial-state_shift_in_r²SCAN_eV": 0.82, "of_which_the_change_from_the_perfect_film_eV": 0.69, "shift_with_the_hole_eV": {"r²SCAN": -0.03, "LAK": -0.12, "HSE06": -0.08}}], "other_atoms_within_4_Å": {"columns": "the atom (and its neighbours), its distance from the defect in Å, its initial-state shift in r²SCAN, and the change in that from the perfect film, in eV", "rows": ["Zn 18 (4 O and 1 H, was 5 O) 1.80 0.64 0.42", "O 144 (InZn4) 2.66 0.37 0.04", "O 132 (InZn3, was InZn2) 2.77 0.09 0.58", "O 96 (In2Zn2, was InZn3) 2.81 -0.50 0.03", "O 89 (InZn3) 2.85 -0.14 -0.18", "Zn 39 (4 O) 2.93 -0.33 -0.16", "Zn 52 (4 O) 3.03 0.36 0.27", "O 120 (In3Zn2) 3.06 0.17 0.02", "O 134 (InZn3) 3.07 0.15 -0.03", "Zn 36 (4 O) 3.08 0.39 -0.03", "Zn 26 (4 O) 3.19 0.20 0.35", "O 84 (InZn3) 3.21 0.12 -0.09", "O 91 (In2Zn2) 3.21 -0.13 0.01", "Zn 37 (4 O) 3.23 0.53 0.10", "O 131 (In2Zn2) 3.23 0.02 0.03", "O 116 (InZn3) 3.40 -0.04 0.10", "O 138 (Zn4) 3.46 0.31 0.09", "Zn 68 (4 O) 3.51 -0.17 0.07", "O 108 (InZn3, was In2Zn2) 3.70 -0.13 -0.20", "O 123 (In2Zn2) 3.70 0.14 0.02", "Zn 64 (4 O) 3.73 0.27 0.41", "O 113 (InZn4, was InZn3) 3.74 0.23 0.08", "O 110 (In3Zn) 3.82 0.09 -0.21", "In 17 (6 O) 3.85 -0.27 -0.09"]}, "initial-state_shifts_in_r²SCAN_of_the_cell's_80_O": {"mean_change_from_the_perfect_film_of_the_16_within_4_Å_eV": -0.02, "greatest_eV": {"here": 0.68, "at_the_same_sites_in_the_perfect_film": 0.7}, "number_over_+0.8_eV": {"here": 0, "at_the_same_sites_in_the_perfect_film": 0}}, "rough_addition_to_the_shifts_beside_the_defect_if_it_were_alone,_with_no_background_or_free_carriers,_as_a_point_charge_in_the_film's_calculated_static_permittivity_eV": -0.2, "mean_seconds_for_one_hole_on_16_vCPUs,_with_the_last_two_starting_from_r²SCAN's_orbitals": {"the start in PBEsol": 144, "r²SCAN": 277, "LAK": 473, "HSE06": 1725}, "run_times": ["r²SCAN ground state, with core levels and field gradients, in VASP, 2 runs (153 atoms): 331 to 417 s each on 16 vCPUs (AMD EPYC).", "single points with a core hole in r²SCAN, then LAK, then HSE06, in VASP, 4 runs (153 atoms): 2,251 to 3,121 s each on 16 vCPUs (AMD EPYC, Intel Xeon).", "LAK ground state, with core levels and field gradients, in VASP (153 atoms): 535 s on 16 vCPUs (AMD EPYC).", "HSE06 ground state, with core levels and field gradients, in VASP (153 atoms): 2,344 s on 16 vCPUs (AMD EPYC)."]}